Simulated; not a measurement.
{"formula": "Ni(VO)2(PO4)2", "space_group": "P2_1/c", "property": "lattice thermal conductivity", "of": {"temperature_K": 600}, "method": {"name": "the phonons' Boltzmann equation with three-phonon, four-phonon and isotope scattering but none by spins, and wave-like tunnelling between branches, on forces from r²SCAN+U", "program": "The DFT code, phono3py 4.13 and FourPhonon 1.3, with our own scripts for the force constants", "known_error": "In our test of r²SCAN near 300 K on 44 crystals that are bonded in three dimensions, it lay typically 13% above single crystals' measured values and 50% above polycrystals', and one in ten was off by a factor of 2. None of those was a metal or a magnet, or held hydrogen."}, "notes": ["The crystal is taken as perfectly ordered, and any mixing of its elements on one kind of site, as in a solid solution, would usually lower the conductivity, and greatly if their masses differ widely.", "The conductivity is a mean over directions, for the perfect lattice as it is at 0 K, whether or not that survives to this temperature.", "The force constants were fitted to the forces in 36 randomly displaced supercells, with Born charges found by perturbation theory with PBEsol+U, on the crystal as relaxed in that, with a U of 6.2 eV on Ni and 2.4 eV on V.", "The forces are those of the antiferromagnetic state that was calculated, at 0 K. Heat that the spins carry is left out, and so is their scattering of phonons. That scattering would lower the lattice's part, above all where the spins are disordered. In our test at 300 K, MnF₂, MnO and MnTe, and NiO and Fe₂O₃ with a U, came out at 0.7 to 1.4 times their measured conductivities, but Cr₂O₃ at 3.4 times.", "The strongest bonds set the cubic forces' share, which says little of a loosely held atom.", "The carriers' medians are weighted by the heat that each mode carries, and that of the free path needn't be the product of the other two. These medians follow whichever modes still carry the heat, so more scattering can raise them.", "Branches are counted from the lowest at each wavevector.", "The phonons' mesh has 245 wavevectors, and a listed mode's share of the heat is that of all its equivalent wavevectors together. The modes nearest Γ also stand for the longer waves that the mesh misses, so their shares, and those of the lowest frequencies, depend on the mesh. The four-phonon rates are sampled at random, so the lifetime and share of a mode that is scattered mostly that way can be far off.", "Tunnelling between branches is in the conductivity, and is left out of the shares of the heat and of the medians.", "The grains' walls are taken to scatter every phonon. The values by axis within one grain have the bulk crystal's tunnelling.", "An element's sites are numbered in the order in which the structure lists them.", "The heat capacity and the diffusivity too are the vibrations' alone.", "Wavevectors q are in the reciprocal axes of the conventional cell.", "The remaining notes are on the crystal's structure and ground state.", "In our tests on oxides, the gap in r²SCAN with a U missed measured ones by 0.5 eV on average, and was about as often too wide as too narrow.", "r²SCAN+U can choose the wrong magnetic order, or give one to a crystal that really has none."], "values": {"conductivity_W_per_m_K": 2.9, "conductivity_by_axis_W_per_m_K": {"a": 3.1, "b": 3.1, "c": 2.4}, "principal_conductivities_W_per_m_K": [2.4, 3.1, 3.2], "isotopically_pure_conductivity_W_per_m_K": 2.9, "conductivity_in_100_nm_grains_W_per_m_K": 2.5, "conductivity_by_axis_within_one_100_nm_grain_W_per_m_K": {"a": 2.6, "b": 2.6, "c": 2.2}, "frequency_below_which_heat_is_carried_in_100_nm_grains_cm-1": {"50%": 81, "90%": 449}, "percent_of_heat_by_the_lowest_three_branches_in_100_nm_grains": 59, "lattice_thermal_diffusivity_mm2_per_s": 0.9, "isochoric_heat_capacity_MJ_per_m3_K": 3.21, "heat_carriers": {"median_free_path_nm": 13, "median_speed_km_per_s": 3.5, "median_lifetime_ps": 3.1, "percent_of_heat_capacity_that_carries_half_the_heat": 0.52}, "frequency_below_which_heat_is_carried_cm-1": {"50%": 70, "90%": 369}, "percent_of_heat_by_frequency_cm-1": {"0 to 100": 65, "100 to 200": 15, "200 to 300": 7, "300 to 400": 4, "400 to 500": 1, "500 to 600": 1, "600 to 700": 1, "700 to 800": 0, "800 to 900": 4, "over 900": 3}, "percent_of_heat_by_branch": {"1": 24, "2": 28, "3": 15, "4": 2, "5": 1, "6": 1, "7 to 90": 29}, "modes_that_carry_the_most_heat": [{"branch": 2, "at": "q = (0, 1/7, 0)", "equivalent_wavevectors": 2, "frequency_cm-1": 30, "speed_km_per_s": 4.5, "lifetime_ps": 28, "percent_of_heat": 4.0}, {"branch": 1, "at": "q = (1/7, 0, 0)", "equivalent_wavevectors": 2, "frequency_cm-1": 26, "speed_km_per_s": 3.5, "lifetime_ps": 36, "percent_of_heat": 3.8}, {"branch": 2, "at": "q = (1/7, 0, 0)", "equivalent_wavevectors": 2, "frequency_cm-1": 34, "speed_km_per_s": 4.4, "lifetime_ps": 21, "percent_of_heat": 3.5}, {"branch": 2, "at": "q = (1/7, 1/7, 0)", "equivalent_wavevectors": 4, "frequency_cm-1": 43, "speed_km_per_s": 4.1, "lifetime_ps": 13, "percent_of_heat": 3.2}, {"branch": 3, "at": "q = (0, 1/7, 0)", "equivalent_wavevectors": 2, "frequency_cm-1": 42, "speed_km_per_s": 6.2, "lifetime_ps": 11, "percent_of_heat": 3.0}, {"branch": 2, "at": "q = (1/7, 1/7, −1/5)", "equivalent_wavevectors": 4, "frequency_cm-1": 45, "speed_km_per_s": 3.9, "lifetime_ps": 10, "percent_of_heat": 2.5}, {"branch": 3, "at": "q = (1/7, 0, 0)", "equivalent_wavevectors": 2, "frequency_cm-1": 63, "speed_km_per_s": 7.5, "lifetime_ps": 5.2, "percent_of_heat": 2.5}, {"branch": 1, "at": "q = (1/7, 1/7, 0)", "equivalent_wavevectors": 4, "frequency_cm-1": 38, "speed_km_per_s": 3.9, "lifetime_ps": 12, "percent_of_heat": 2.5}], "heat_capacity_weighted_anharmonic_linewidth_percent_of_frequency": 3.7, "cubic_forces_at_classical_thermal_displacements_percent_of_harmonic": 19, "four_phonon_percent_of_heat_carrying_phonons_scattering": 21, "tunnelling_percent_of_conductivity": 29}, "structure": {"cell": {"a": 7.278, "b": 7.261, "c": 7.362, "beta": 120.01}, "sites": [["Ni", "2a", 0, 0, 0], ["V", "4e", 0.2596, 0.2226, 0.4589], ["P", "4e", 0.252, 0.6244, 0.2502], ["O", "4e", 0.0552, 0.7478, 0.6469], ["O", "4e", 0.2247, 0.0018, 0.9056], ["O", "4e", 0.231, 0.1576, 0.2307], ["O", "4e", 0.2651, 0.5081, 0.0861], ["O", "4e", 0.4429, 0.7493, 0.8626]], "relaxed_in": "r²SCAN+U (U = 2.4 eV on Ni and 1 eV on V)", "starting_structure": "a calculated one from the Materials Project"}, "ground_state": {"method": "r²SCAN+U", "program": "dft", "energy_above_hull_meV_per_atom": 0, "magnetic_order": "antiferromagnetic"}, "notes_on_the_results": {"notes": ["The direction of the lowest principal value lies 10° from c.", "The conductivity would be 25% higher without four-phonon scattering, and unchanged in the relaxation-time approximation.", "Our own correction for the longest sound waves, which phono3py's mesh samples poorly, gives 12% of the conductivity.", "Tunnelling isn't calculated again for the mean values without four-phonon scattering, with one isotope of each element and in grains, but is held at 0.84 W/(m K).", "By the fitted force constants, the lowest optical mode at Γ is 98 cm⁻¹, with 91% of its kinetic energy on O (44% on O4 and 18% on O1); and the lowest mode of the waves that double the cell, at q = (1/2, 0, 0), is 74 cm⁻¹, moving the atoms mostly along c, with 39% of its kinetic energy on O (11% on O2 and 11% on O4), 25% on V, 22% on Ni and 14% on P.", "A separate calculation of its harmonic spectrum, by frozen waves, found no imaginary mode at its own wavevectors."]}, "run_times": {"this_property": ["Drawing of randomly displaced supercells: 7 s on 4 vCPUs (AMD EPYC).", "r²SCAN+U single point, 38 runs (spin-polarised): from 2.0 min (180 atoms, 4 k-points) to 14 min (300 atoms, 6 k-points) on 16 vCPUs, summing to 3.6 h.", "r²SCAN+U single point, 2 runs (300 atoms, 8 k-points, spin-polarised): 8.4 to 9.3 min each on 32 vCPUs (AMD EPYC).", "PBEsol+U single point, 3 runs (60 atoms, spin-polarised): from 14 s (18 k-points) to 28 s (60 k-points) on 16 vCPUs (AMD EPYC), summing to 57 s.", "PBEsol+U search for the lowest filling of the orbitals (60 atoms, 4 k-points, spin-polarised, light settings): 2.0 min on 4 vCPUs (AMD EPYC).", "PBEsol+U relaxation (60 atoms, 18 k-points, spin-polarised, 7 steps): 32 s on 16 vCPUs (AMD EPYC).", "PBEsol+U single point with band energies, 3 runs (60 atoms, 60 k-points, spin-polarised): from 77 s (bands at 51 k-points) to 1.9 min (bands at 68 k-points) on 16 vCPUs (AMD EPYC), summing to 4.7 min.", "PBEsol+U DFPT permittivity and Born charges with their ground state (60 atoms, 24 k-points, 32-point k-mesh for the field's response in a reduced basis, spin-polarised): 15 min on 32 vCPUs (AMD EPYC).", "phono3py and FourPhonon, phonon Boltzmann transport with three-phonon scattering and randomly sampled four-phonon processes, after a fit of force constants to given forces (30 atoms, 245 three-phonon q-points): 14 min on 16 vCPUs (AMD EPYC).", "Together these used 81 vCPU-hours."]}}